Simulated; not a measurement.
{"formula": "BaNb0.75Sn0.25O3", "space_group": "Pm-3m", "property": "random alloy", "of": {"alloy": "BaNb1-xSnxO3", "x": 0.25}, "method": {"name": "r²SCAN on a special quasirandom cell of 80 atoms, at 0 K and without the entropy of mixing", "program": "The DFT code, and icet 4.0 for the arrangement", "known_error": "We have no test on such alloys, and in our tests on eight alloys of two metals, the mixing energy missed the measured or fitted one by 17 meV per atom on average, and by 48 in Cu–Au."}, "notes": ["In our tests two codes' mixing energies differed by up to 1.3 meV per atom, which here would be 0.03 eV in the interaction parameter.", "In our tests on metals, r²SCAN made strong magnets' moments 14% too large on average, and gave moments to many that have no magnetic order, which can also shift a mixing energy.", "Without a U, r²SCAN's gap in a compound with moments on an open d shell can be several times too narrow, or missing.", "The cell holds only 4 Sn atoms, so it is a rough stand-in for a random alloy.", "The distances are means over each shared site's 6 nearest atoms.", "The formation energy is relative to bcc Ba, bcc Nb, grey Sn and O₂ molecules."], "caution": "Some of these results are doubtful; see the notes after them.", "structure": {"cell": {"a": 4.111}, "sites": [["Ba", "1a", 0, 0, 0], [{"Nb": 0.75, "Sn": 0.25}, "1b", 0.5, 0.5, 0.5], ["O", "3c", 0, 0.5, 0.5]], "relaxed_in": "r²SCAN", "starting_structure": "one between the relaxed BaNbO3 and BaSnO3, both begun in the structure of BaNbO3, which is a calculated one from the Materials Project"}, "values": {"mixing_energy_meV_per_atom": 19.1, "interaction_parameter_eV_per_shared_site": 0.51, "formation_energy_eV_per_atom": -2.933, "net_spin_moment_μB_per_atom": 0.03, "mean_sizes_of_spin_moments_in_atomic_spheres_μB": {"Nb": 0.11}, "density_g_per_cm3": 6.8, "volume_Å3_per_atom": 13.9, "volume_above_vegards_law_percent": 0.2, "mean_nearest_neighbour_distances_Å": {"Nb–O": 2.05, "Sn–O": 2.06}}, "ground_state": {"method": "r²SCAN", "program": "dft", "energy_above_hull_meV_per_atom": 110}, "notes_on_the_results": {"notes": ["The cell has no gap in r²SCAN, so HSE06 wasn't run.", "Among measured and predicted phases the hull is of Ba5Nb4O15 (P-3m1), BaSnO3 (Pm-3m) and Sn, and lies 91 meV per atom below the end members in this structure, from which the mixing energy is taken.", "The mixing energy takes the end members on their usual meshes, and would be 20.3 meV per atom with them on the cell's own k-points. In our tests on small cells of metals, the k-points left errors of up to 4 meV per atom in the mixing energy.", "Neither end member was found to have moments, and the cell was started with parallel spins on Nb. Another cell, which was started without spin, gave a mixing energy of 19.4 meV per atom, at x = 0.25. No other start was tried, so a lower state may exist.", "The structure is the supercell's average, in BaNbO3's symmetry, and the atoms lie up to 0.07 Å from its sites. A learned potential took the relaxation's first steps, and DFT finished it."]}, "run_times": {"this_property": ["The learned potential PET-MAD, first guess at the structure, which DFT may not use, 2 runs (5 atoms): 8 to 13 s each on 4 vCPUs (AMD EPYC).", "r²SCAN single point, 9 runs: from 4 s (5 atoms, 256 k-points, light settings) to 10 s (10 atoms, 128 k-points, spin-polarised, light settings) on 4 vCPUs (Intel Xeon), summing to 63 s.", "r²SCAN relaxation (5 atoms, 9×9×9 k-mesh, 4 steps): 6 s on 4 vCPUs (Intel Xeon).", "r²SCAN single point with band energies (5 atoms, 686 k-points, bands at 140 k-points): 8 s on 4 vCPUs (Intel Xeon).", "r²SCAN single point, 5 runs (5 atoms): from 5 s (9×9×9 k-mesh) to 9 s (12×12×12 k-mesh) on 4 vCPUs (AMD EPYC), summing to 35 s.", "r²SCAN single point, 2 runs (80 atoms, 108 k-points): 4.5 min and 21 min (spin-polarised) on 16 vCPUs (AMD EPYC).", "r²SCAN relaxation, 2 runs (5 atoms): 6 s (128 k-points, 4 steps) and 6 s (5×5×5 k-mesh, 5 steps) on 4 vCPUs (AMD EPYC).", "r²SCAN relaxation, 2 runs (80 atoms, 60 k-points, 5 steps): 4.7 min and 16 min (spin-polarised) on 16 vCPUs.", "r²SCAN single point with band energies, 2 runs (5 atoms, 128 k-points): 5 s (bands at 4 k-points) and 7 s (bands at 49 k-points) on 4 vCPUs (AMD EPYC).", "The learned potential PET-OMat, relaxations of the shaken end members, with the choice of their supercell (80 atoms): 38 s on 4 vCPUs (AMD EPYC).", "icet and the learned potential PET-OMat, search for a special quasirandom structure, and its relaxation to start DFT from (80 atoms): 29 s on 4 vCPUs (Intel Xeon).", "Together these used 13 vCPU-hours.", "Its runs, timed or not, include those on its pure end members."]}}